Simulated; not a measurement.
{"formula": "ZrVRu", "space_group": "Imma", "property": "orbital make-up of the electronic states", "method": {"name": "r²SCAN, with Löwdin's projections of the states", "program": "our DFT code", "known_error": "In our tests on 61 crystals, our DFT code and VASP agreed within 0.05 eV on a centre and 1 point on a share nine times in ten, but another choice of orbitals often changes a share by 10 to 60% of itself, and typically moves a centre by 0.1 eV, or by 0.3 for an early metal's d and 0.7 for a metal's p."}, "notes": ["Our DFT code projects the states on free atoms' orbitals, made orthogonal by Löwdin's method, and our own script averages over energy, so counts and shares are approximate.", "A shell's centre is the mean energy of the middle 80% of its filled states, over all its element's atoms, and its marks are the means around their 10% and 90% points. Its count includes its share of the bonds, so a formally empty shell has one too.", "Energies are from the Fermi level, and states are counted down to −12 eV, or −17 for Zr 4d and V 3d. A shell may have gaps between its marks, so its centre is a mean and needn't be a level. Weight in a distant band can pull a mark far out, and the centre too.", "Densities of states are of both spins, and are converged to about 5%, except beside narrow peaks and in dips. Those at the Fermi level are averaged over about 0.1 eV, so beside a steep edge they take in its tail.", "The rest of the states lies in shells that aren't named, such as most elements' outer s, or in no orbital, as between the atoms. Most metals' empty p shells aren't projected on, so their neighbours' counts and shares take in part of that weight."], "values": {"filled_shells": {"Zr 4d": {"electrons_per_atom": 3.0, "centre_eV": -1.99, "lower_mark_eV": -4.0, "upper_mark_eV": -0.5}, "V 3d": {"electrons_per_atom": 3.9, "centre_eV": -1.71, "lower_mark_eV": -3.8, "upper_mark_eV": -0.3}, "Ru 4d": {"electrons_per_atom": 7.3, "centre_eV": -2.75, "lower_mark_eV": -4.2, "upper_mark_eV": -1.0}}, "states_at_the_fermi_level_per_eV_per_atom": 0.76, "mean_states_per_eV_per_atom_in_ranges_from_the_fermi_level": {"−1.5 to 0 eV": 1.17, "−0.3 to 0 eV": 0.88, "0 to 0.3 eV": 0.73, "0 to 1.5 eV": 0.98}, "shares_at_the_fermi_level_percent": {"V 3d": 42, "Ru 4d": 24, "Zr 4d": 23, "the rest": 11}, "states_at_the_fermi_level_per_eV_per_atom_of_its_element": {"Zr 4d": 0.52, "V 3d": 0.95, "Ru 4d": 0.55}}, "structure": {"cell": {"a": 5.123, "b": 5.481, "c": 6.972}, "sites": [["Zr", "4e", 0, 0.25, 0.6287], ["V", "4c", 0.25, 0.25, 0.25], ["Ru", "4a", 0, 0, 0]], "relaxed_in": "r²SCAN", "starting_structure": "a calculated one from the Alexandria database"}, "ground_state": {"method": "r²SCAN", "program": "our DFT code", "energy_above_hull_meV_per_atom": 55, "magnetic_order": "none"}, "notes_on_the_results": {"notes": ["Within 1.5 eV of the Fermi level the density of states, per eV and atom and averaged over about 0.1 eV, is highest (1.54) at −1.30 eV. Within 1.5 eV of the Fermi level it is lowest (0.67) at +0.45 eV."]}, "run_times": {"this_property": ["Our DFT code, r²SCAN single point with density of states (6 atoms, 10×10×10 k-mesh, 18×18×18 k-mesh for the density of states): 22 s on 16 vCPUs (AMD EPYC)."]}}